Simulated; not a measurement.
{"formula": "NaLi3FeH6", "space_group": "R-3m", "property": "Bader charges", "method": {"name": "r²SCAN, with Bader's analysis of the density", "program": "our DFT code", "known_error": "In our tests on over 100 crystals, our DFT code's and VASP's mean charges of an element differed by 0.01 e in the median, and by about 0.3 e at most, in perchlorates, where our DFT code's match a calculation with all the electrons."}, "notes": ["A Bader charge is not an oxidation state: in a salt it's usually smaller, and in an alloy it also counts how the atoms share the space.", "Our own script averages the atoms' charges, and gives any maximum of the density on a bond between two like atoms of a non-metal or metalloid to those atoms.", "The remaining notes are on the crystal's structure and ground state.", "The gap in r²SCAN is typically 20 to 30% too narrow, by our tests."], "structure": {"cell": {"a": 7.733, "c": 5.932}, "sites": [["Na", "3a", 0, 0, 0], ["Li", "9e", 0.5, 0, 0], ["Fe", "3b", 0, 0, 0.5], ["H", "18h", 0.0997, 0.9003, 0.6517]], "relaxed_in": "r²SCAN", "starting_structure": "a calculated one, made by putting other elements into a structure from the Materials Project or the Crystallography Open Database and relaxing it with the learned potential PET-OMat"}, "values": {"mean_charges_e": {"Na": 0.85, "Li": 0.87, "Fe": 0.27, "H": -0.62}, "mean_basin_volumes_Å3": {"Na": 10.4, "Li": 3.5, "Fe": 11.9, "H": 11.6}}, "ground_state": {"method": "r²SCAN", "program": "our DFT code", "energy_above_hull_meV_per_atom": 0, "magnetic_order": "none"}, "run_times": {"this_property": ["Our DFT code, r²SCAN single point with Bader charges (11 atoms, 448 k-points): 10 s on 4 vCPUs (Intel Xeon)."]}}